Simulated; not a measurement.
{"formula": "LiYNpS4", "space_group": "Imma", "property": "effective masses", "method": {"name": "r²SCAN+rVV10 without spin–orbit coupling or phonons, as the bare bands' conductivity masses, averaged over each edge's carriers at 300 K", "program": "The DFT code and BoltzTraP2 26.3.1"}, "notes": ["A carrier's mass is the harmonic mean over directions.", "The distance to the next band is the least at one k-point, among the states within 0.1 eV of the edge.", "The masses are averaged over magnetic domains.", "The moments are held in their order, which a real crystal may have lost at 300 K. Another order, even of nearly the same energy, can halve or double a heavy mass.", "In reality an actinide's 5f bands are much changed by spin–orbit coupling and by correlation, which are left out, so the figures for any edge that is made of them are only a rough guide.", "The remaining notes are on the crystal's structure and ground state.", "A partly filled 5f shell has several states in r²SCAN, and a calculation can end in one that is up to 0.1 eV per atom above the lowest, with another gap and another ranking of the magnetic orders.", "The ground state's moments on neptunium are the spins alone, without the orbital moments that spin–orbit coupling brings. The real moments on neptunium, and their order, may be quite different, or they may vanish.", "r²SCAN puts the filled 5f levels of neptunium too high and the empty ones too low, so the real gap may be much wider than r²SCAN's.", "With spin–orbit coupling a gap in r²SCAN+rVV10 is usually too narrow, so it needn't be nearer the real one than the gap without.", "r²SCAN+rVV10 can choose the wrong magnetic order, or give one to a crystal that really has none."], "caution": "Some of these results are doubtful; see the notes after them.", "structure": {"cell": {"a": 7.825, "b": 8.01, "c": 11.103}, "sites": [["Li", "4e", 0, 0.25, 0.6337], ["Y", "4c", 0.25, 0.25, 0.25], ["Np", "4a", 0, 0, 0], ["S", "8h", 0, 0.013, 0.2411], ["S", "8i", 0.2342, 0.25, 0.0036]], "relaxed_in": "r²SCAN+rVV10", "starting_structure": "a calculated one from the Alexandria database"}, "values": {"electron_mass_mₑ": 8.9, "electron_masses_by_direction_mₑ": {"along b": 4.7, "along c": 12, "along a": 25}, "electron_density_of_states_mass_mₑ": 12, "effective_density_of_conduction_states_at_300_K_per_cm3": 1.1e+21, "distance_to_the_next_conduction_band_of_its_spin_eV": 0.0, "hole_mass_mₑ": 3.6, "hole_masses_by_direction_mₑ": {"along b": 1.7, "along c": 6.5, "along a": 13}, "hole_density_of_states_mass_mₑ": 3.7, "effective_density_of_valence_states_at_300_K_per_cm3": 1.8e+20, "distance_to_the_next_valence_band_of_its_spin_eV": 0.02}, "ground_state": {"method": "r²SCAN+rVV10", "program": "dft", "energy_above_hull_meV_per_atom": 47, "magnetic_order": "antiferromagnetic"}, "notes_on_the_results": {"notes": ["Two bands of one spin meet at the conduction bottom, to within 5 meV.", "The gap of these bands, 1.19 eV, is well under HSE06's, 2.60, so their edges may be other states than the real ones, or have other shapes.", "The magnetic cell is twice as large as the crystal's primitive cell. That folds the bands, so the next band can be the same one, brought from another wavevector."], "on_the_method": {"known_error": "We have no test on magnets or on bands as narrow as its electrons' and holes', whose masses depend strongly on the functional, and whose real carriers often hop as small polarons."}}, "run_times": {"this_property": ["r²SCAN+rVV10 single point with band energies, 6 runs (28 atoms, 64 k-points, spin-polarised): from 2.2 min (bands at 24 k-points) to 9.5 min (bands at 320 k-points) on 16 vCPUs, summing to 32 min.", "BoltzTraP2, band interpolation and Boltzmann transport (28 atoms, 24 bands, 436 irreducible k-points): 6 s on 4 vCPUs (AMD EPYC).", "Together these used 8.6 vCPU-hours."]}}